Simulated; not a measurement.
{"formula": "Ca2Al2Hf2O9", "space_group": "Pbcn", "property": "point defect", "of": {"defect": "Al vacancy"}, "method": {"name": "r²SCAN supercell at one k-point, searched from several starting structures in PBEsol, corrected for its size, and set against HSE06's band edges", "program": "VASP 6.6.1, with our DFT code for the band edges and the permittivity, and pydefect 0.10.1 for the correction"}, "notes": ["Charges from +3 to −3 were calculated, in a supercell of 120 atoms whose images lie 10.6 Å apart. There, at one mean-value k-point, away from Γ, VASP relaxed 62 defect structures with PBEsol, and then, with r²SCAN, the best at each charge that the defect held. A relaxation stops, often at its first step in the second functional, once it is predicted to gain under 4 meV more in the first or 8 meV in the second, and that gain is counted. One that runs out of steps may have up to 50 meV left. The size correction (after Kumagai and Oba) uses a static permittivity of 10.1 to 13.8 by axis.", "Only the nearest neighbours are listed, so longer bonds may be left out.", "The remaining notes are on the crystal's structure and ground state.", "The gap in r²SCAN is typically 20 to 30% too narrow, by our tests."], "caution": "Some of these results are doubtful; see the notes after them.", "values": {"stable_charges": null, "transition_levels": null, "formation_energy_with_fermi_level_at_valence_band_top_eV": null, "formation_energy_with_fermi_level_in_mid_gap_eV": null}, "structure": {"cell": {"a": 9.074, "b": 5.53, "c": 14.904}, "sites": [["Ca", "8d", 0.0643, 0.1392, 0.1442], ["Al", "8d", 0.1586, 0.3073, 0.528], ["Hf", "8d", 0.1537, 0.3587, 0.8326], ["O", "4c", 0, 0.4816, 0.25], ["O", "8d", 0.0125, 0.2318, 0.9266], ["O", "8d", 0.1636, 0.3108, 0.4095], ["O", "8d", 0.1645, 0.0309, 0.7724], ["O", "8d", 0.2279, 0.4227, 0.0723]], "relaxed_in": "r²SCAN", "starting_structure": "a guess, made by putting other elements into another crystal's structure, and relaxing or resizing it with learned potentials"}, "ground_state": {"method": "r²SCAN", "program": "our DFT code", "energy_above_hull_meV_per_atom": 0, "magnetic_order": "none"}, "notes_on_the_results": {"notes": ["The band edges are HSE06's, by our DFT code, 6.8 eV apart. Aligned by the mean electrostatic potential, HSE06's valence-band top lies 0.75 eV below r²SCAN's, and its conduction-band bottom 0.37 eV above r²SCAN's, whose gap is 5.72 eV with the supercell's settings. These values leave out spin–orbit coupling, which hardly changes the ground state's gap. Unless it is said below, a deep level stays put while those edges move, so its depth changes by that edge's shift.", "The defect's levels aren't settled, since at a charge of −1 a run didn't finish or didn't settle.", "The study goes on without counting those runs of the defect, so none of the numbers below is settled. As the Fermi level rises through the gap, the defect's charge goes from +3 to +2, then +1, then 0, then −1, then −3. (+3/+2) lies 0.83 eV above the valence-band top and 6.01 eV below the conduction-band bottom. (+2/+1) lies 1.33 eV above the valence-band top and 5.52 eV below the conduction-band bottom. (+1/0) lies 1.91 eV above the valence-band top and 4.93 eV below the conduction-band bottom. (0/−1) lies 2.13 eV above the valence-band top and 4.72 eV below the conduction-band bottom. (−1/−3) lies 2.66 eV above the valence-band top and 4.19 eV below the conduction-band bottom. It takes more than one electron at once, but there the charge −2 lies 0.05 eV higher, so near that a negative U isn't shown.", "At a charge of −3, its 4 nearest O (at first 1.76 Å away) move about 0.25 Å outwards. At a charge of −1, one O atom nearby moves 2.1 Å, into the empty site, and then has 1 O at 1.50 Å. At a charge of 0, with one unpaired electron and 91% of the atoms' spin on three O, one O atom nearby moves 2.1 Å, into the empty site, and then has 1 O at 1.40 Å. At a charge of +1, one O atom nearby moves 1.8 Å, into the empty site, and then has 2 O at 1.45 to 1.50 Å. At a charge of +2, with one unpaired electron and 67% of the atoms' spin on two O, one O atom nearby moves 1.9 Å, into the empty site, and then has 2 O at 1.39 to 1.48 Å.", "Formation energy, not settled: 2.86 eV with the Fermi level in mid-gap (1.62 eV at the valence-band top and −7.40 eV at the conduction-band bottom), under the conditions of growth that favour the defect most, with a chemical potential, counted from the element at 0 K, of −6.71 eV for Al, in equilibrium with O₂ gas at 1000 K and 1 bar and solid CaHfO₃ from the Materials Project. Under the conditions that favour it least, it costs 6.42 eV more. Where the energy is below zero, the defect would form until it had moved the Fermi level.", "At a charge of −1 the defect can capture an electron from the conduction-band bottom, which frees 4.14 eV. Its luminescence isn't settled, since its levels aren't, so these numbers are only for information. The atoms then rearrange, by 10.9 amu^½ Å in mass-weighted distance, and give 4.32 eV to phonons, which is more than that, so it gives off no light. Of that relaxation, 0.16 eV is the correction for the cell's size, mostly for the ions' polarisation beyond it. The motion and its forces are only those within the cell. An atom moves by 1.5 Å or more, so that distance is too long if a like site lies nearer. By the forces that set off that motion, the phonons' mean energy is 25 meV, and so the Huang–Rhys factor is 170. The two states' parabolas cross 0.00 eV up, which is the classical barrier to capture without light. Any error in HSE06's gap passes into these energies. This capture is at the level (−1/−2), 2.71 eV above the valence-band top and 4.14 eV below the conduction-band bottom. That isn't among the levels above, since the state at a charge of −2 misses being stable by 0.05 eV where it comes nearest. In that state, with one unpaired electron and 76% of the atoms' spin on one O, its 4 nearest O (at first 1.76 Å away) move about 0.2 Å outwards.", "At a charge of +3 and −1 at least one starting structure didn't settle, or rearranged the whole cell, and is left out. At a charge of −1 or above, the vacancy's holes can bond the anions around it in many ways. So further starting structures brought those anions together, or moved one towards the empty site. The most promising new structures, if any, were also relaxed in r²SCAN, and count where it finds them clearly lower. A still lower one isn't ruled out."], "on_the_method": {"known_error": "This sort of defect wasn't checked systematically, but donors' levels deeper than 0.1 eV were 0.4 eV from measured ones on average, and anion vacancies' 0.6 eV; formation energies were 0.5 eV off for Schottky and Frenkel pairs, nearly all in halides, and a like calculation of neutral oxygen vacancies was 0.8 eV off."}}, "run_times": {"this_property": ["Our DFT code, HSE06 single point with band energies (60 atoms, 8 k-points, bands at 2 k-points): 2.5 min on 32 vCPUs (AMD EPYC).", "Our DFT code, r²SCAN single point with band energies (60 atoms, 30 k-points, bands at 4 k-points): 24 s on 16 vCPUs (Intel Xeon).", "Our DFT code, r²SCAN DFPT Γ-point phonons, permittivity and Born charges with their ground state (60 atoms, 12 k-points, further k-points of its own for the field's response): 6.5 min on 16 vCPUs (Intel Xeon).", "pydefect, finite-size charge corrections, 69 runs: 2 to 5 s each on 4 vCPUs, summing to 2.8 min.", "Its runs, timed or not, include those on the perfect crystal, and any on an element, but not those behind its hull of competing phases."]}}